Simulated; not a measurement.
{"formula": "K2O2", "space_group": "Cmce", "property": "relaxed structure and ground state", "method": {"name": "r²SCAN+rVV10", "program": "dft", "in_general": "The crystal is relaxed with density functional theory in a plane-wave PAW code, using r²SCAN+rVV10, with spin. That is r²SCAN, a meta-GGA functional, with the nonlocal rVV10 term for dispersion forces. DFT starts from a learned potential's guess (PET-MAD or PET-OMat) where that lies near the starting structure, and from the starting structure too where the guess goes far. A few collinear magnetic orders are tried wherever a moment survives, and the relaxation keeps the starting symmetry unless such an order lowers it. All this is at 0 K, for perfectly ordered crystals, without zero-point energy, spin–orbit coupling or a Hubbard U."}, "notes": ["Its formula, as written here, counts as 2 formula units."], "structure": {"cell": {"a": 6.662, "b": 6.911, "c": 6.399}, "sites": [["K", "8e", 0.25, 0.1591, 0.25], ["O", "8f", 0, 0.088, 0.5691]], "relaxed_in": "r²SCAN+rVV10", "starting_structure": "a measured one from the Crystallography Open Database", "before_relaxation": {"space_group": "Cmce", "cell": {"a": 6.736, "b": 7.001, "c": 6.479}, "sites": [["K", "8e", 0.25, 0.16, 0.25], ["O", "8f", 0, 0.088, 0.566]]}}, "values": {"volume_Å3_per_atom": 18.42, "density_g_per_cm3": 2.48, "formation_energy_eV_per_atom": -1.229, "cohesive_energy_eV_per_atom": 3.11, "band_gap_eV": 2.92, "least_direct_gap_eV": 2.99, "magnetic_order": "none"}, "measured": ["Measured at an unlisted temperature: a = 6.736 Å, b = 7.001 Å and c = 6.479 Å (Wyckoff, Crystal Structures, volume 1, 1963; COD 9008989). The relaxed volume is 3.6% smaller. In the measured cell, the relaxed fractional coordinates put every atom within 0.02 Å of its measured place."], "notes_on_the_results": {"notes": ["Relaxed K₂O₂ (its formula unit is taken as KO): space group Cmce, 8 atoms in the primitive cell, 18.42 Å³ per atom, 2.48 g/cm³", "Neighbours: K has 6 O (2 at 2.65 and 4 at 2.68 Å). O has 1 O at 1.50 Å and 6 K (2 at 2.65 and 4 at 2.68 Å). The shortest K–K distance is 3.33 Å.", "Formation energy: −1.229 eV per atom, from bcc K (space group Im-3m) and O₂ molecules.", "Cohesive energy: 3.11 eV per atom, from free atoms. The elements' own are K 0.92, O 2.85.", "Magnetism: no moments survive from a start with parallel spins.", "Band gap (r²SCAN+rVV10): 2.92 eV, indirect, from the zone-boundary point k = (0, 1, 0) to a point near k = (0, 0.31, 0). The least direct gap is 2.99 eV, at a point near k = (0, 0.31, 0). Here k is in the reciprocal axes of the conventional cell."]}, "run_times": {"this_calculation": ["r²SCAN+rVV10 single point, 2 runs (8 atoms): 6 s (72 k-points, spin-polarised) and 8 s (256 k-points) on 4 vCPUs (AMD EPYC).", "r²SCAN+rVV10 relaxation (8 atoms, 72 k-points, 5 steps): 7 s on 4 vCPUs (AMD EPYC).", "r²SCAN+rVV10 single point with band energies, 3 runs (8 atoms, 72 k-points): from 5 s (bands at 19 k-points) to 11 s (bands at 101 k-points) on 4 vCPUs (AMD EPYC), summing to 21 s.", "Together these used 2.8 vCPU-minutes."]}}